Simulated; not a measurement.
{"formula": "VCoRhCu", "space_group": "F-43m", "property": "magnetic ordering temperature, exchange couplings and magnons", "method": {"name": "r²SCAN linear response, with a classical Monte Carlo", "program": "The DFT code and UppASD 6.0.2"}, "notes": ["The spins are turned slightly, with all the electrons free to relax, and the energy is mapped on E = −Σ J e·e over pairs of unit vectors, so a positive J favours parallel spins.", "The model leaves out anisotropy, which can hold a collinear order against a small gain.", "The Curie–Weiss temperature is much rougher than an ordering temperature, and can have the wrong sign where couplings compete.", "A coupling's neighbours are the number of such pairs that an atom of its first site has, on average.", "The remaining notes are on the crystal's structure and ground state.", "r²SCAN puts the magnetic metals Cr, Fe and Co too low in energy beside many of their compounds, so one that has been made can seem unstable, most of all where that element is among its competing phases.", "r²SCAN can give a metal moments that are too large, or that the real one lacks, and can choose the wrong order."], "caution": "Some of these results are doubtful; see the notes after them.", "values": {"neel_temperature_K": null, "mean_field_temperature_K": null, "curie_weiss_temperature_K": -47, "model_keeps_the_order": false, "magnon_bandwidth_meV": null, "mean_spins_by_hirshfeld_partitioning_μB": {"Co": 1.4}, "chief_couplings": [{"pair": "Co–Co", "distance_Å": 4.11, "neighbours": 12, "spins": "67% opposed", "J_meV": -6.02}, {"pair": "Co–Co", "distance_Å": 5.81, "neighbours": 4, "spins": "parallel", "J_meV": 4.3}, {"pair": "Co–Co", "distance_Å": 5.81, "neighbours": 2, "spins": "parallel", "J_meV": 0.59}, {"pair": "Co–Co", "distance_Å": 7.11, "neighbours": 24, "spins": "67% opposed", "J_meV": 0.8}, {"pair": "Co–Co", "distance_Å": 8.21, "neighbours": 12, "spins": "parallel", "J_meV": 0.26}, {"pair": "Co–Co", "distance_Å": 9.18, "neighbours": 8, "spins": "parallel", "J_meV": 1.13}, {"pair": "Co–Co", "distance_Å": 9.18, "neighbours": 16, "spins": "opposed", "J_meV": 0.08}]}, "structure": {"cell": {"a": 5.808}, "sites": [["V", "4a", 0, 0, 0], ["Co", "4c", 0.25, 0.25, 0.25], ["Rh", "4d", 0.75, 0.75, 0.75], ["Cu", "4b", 0.5, 0.5, 0.5]], "relaxed_in": "r²SCAN", "starting_structure": "a calculated one from the Alexandria database"}, "ground_state": {"method": "r²SCAN", "program": "dft", "energy_above_hull_meV_per_atom": 92, "magnetic_order": "antiferromagnetic"}, "notes_on_the_results": {"notes": ["In this calculation it is a metal. The moment on Rh (0.20 μB) counts as induced, and not as a spin. Induced moments are by Hirshfeld's partitioning. The spins of Co are given the atoms' own moments, by Hirshfeld's partitioning, since the DFT code's figure for the moment that turns with each is much smaller, or of the other sign. The magnons depend on that choice, and are rough.", "All of one atom's couplings add up to: Co +36.4 meV. In such a sum each counts as positive where it favours this order. The model fades them out between 12 and 24 Å, and each sum is of the faded ones, though the chief couplings are given whole. Pairs that the crystal's symmetry relates have different couplings in this order, which no Heisenberg model on a rigid lattice would give. One cause may be that the order strains the cell, so that the pairs' lengths differ from those listed by up to 0.12 Å. The couplings are therefore averaged, and then add up to: Co +36.3 meV. In the model, parallel spins lie 24 meV per spin above this order, with the structure held.", "Cooled in UppASD, the model ends in a spiral or canted state, 0.23 meV per spin below this order. That gain is 1.2% of the cooled state's energy. In that state the Co–Co pairs at 4.11 Å that are opposed in this order have a mean cosine of −0.93, and the Co–Co pairs at 7.11 Å that are opposed in this order have a mean cosine of −0.68. That is for the averaged couplings. With those that were calculated, a small turn lowers this order's energy markedly, so a canted state or another order may lie lower.", "In a classical Monte Carlo (UppASD) the cooled state orders at 60 K, against 142 K in mean field. Since that state isn't the collinear order that was calculated, neither of its temperatures is given as a value. Couplings from small turns may not hold so far from the calculated order, so they suggest only that turning some spins would lower it.", "The response is on a k-mesh of 432 points, with a smearing of 0.1 eV.", "A metal's distant couplings converge slowly. In our test on 142 metals of up to 16 atoms, by the force theorem, a k-mesh 1.5 times as fine, with the couplings faded out by 36 Å, changed the mean-field temperature by a median 1%. It changed those stiffnesses and magnon speeds that we would give as values by a median 3%, and one in ten by over 14%, and it reversed the order's stability against small turns in 9 of the metals.", "The remaining notes are on the crystal's structure and ground state.", "In its magnetic order, a distortion strains the crystal by up to 1.5%, which is averaged out in the structure that is given."]}, "run_times": {"this_property": ["r²SCAN single point (16 atoms, 5×5×5 k-mesh, spin-polarised, light settings): 26 s on 4 vCPUs (Intel Xeon).", "r²SCAN single point with exchange couplings (16 atoms, 432 k-points, spin-polarised): 16 min on 16 vCPUs (Intel Xeon).", "UppASD, classical Heisenberg Monte Carlo temperature scan with the model's ground state (4 spins and 2,376 couplings per cell, supercells of some thousands of spins): 13 min on 2 vCPUs (AMD EPYC).", "Together these used 4.8 vCPU-hours."]}}